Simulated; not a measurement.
{"material": "amorphous SiO₂/largely crystalline HfO₂ with an oxide layer of 75% Mo and 25% P", "family": "dipole layers between amorphous silica and largely crystalline hafnia", "design": {"dopant": "Mo", "codopant": "P", "share": 25}, "added_cations_1e14_per_cm2": {"Mo": 5.44, "P": 1.81}, "method": "Learned potentials made this structure. NEP89 quenched the two films, and PET-MAD relaxed them, and then, with every mass set to 25 u, melted the middle of the stack at 5000 K, held it at 3200 K for 4.5 ps, cooled it to 1400 K in 9 ps and then to 100 K, and relaxed it. r²SCAN at 500 eV (PAW, Γ point, dipole correction) then relaxed it for up to 12 steps, towards 0.12 eV/Å. Atoms tagged 0 stayed where the potentials put them, and those tagged 2 moved as one body. The undoped stacks' and crystalline oxides' values were calculated beforehand in the DFT code, with the same PAW files. A threshold shift is the vacuum step of a blank, which is the same stack with a layer of HfO₂, less this stack's. In trials with P alone, no chain of bonds joined the silica to the hafnia in 3 of 16 cells. The shift of such a cell is that of two separate faces with the oxide between them, and not of a bonded gate stack.", "check_against_measurements": "This method missed its check: for six elements, differences between mean shifts were 0.32 V off, where 0.25 was allowed and predicting no change gives 0.44. That supports a large change's direction, and not its size. The other quantities are unchecked. No measured shift was compared for Mo. No measured shift was compared for P.", "limits": "There is no silicon channel, gate metal or fixed charge, and the layer was put at the interface by hand. The potentials have no explicit long-range electrostatics. PET-MAD's energies favour large dipoles more than r²SCAN's do, so it probably exaggerates differences between layers. The slab's free faces can set its gap. The melt's height is fixed by an assumed volume for each oxide, which the added thickness mostly repeats.", "note": "This is one small glass. Its step scatters from glass to glass by 0.6 to 1.2 V, depending on the layer, so only the mean of many is a prediction. A state's shares are as the DFT code divides it among the atoms, and another division would give other shares.", "zero_of_the_shifts": "The blank only adds HfO₂ to HfO₂, which should shift nothing, yet its vacuum step lies 0.26 ± 0.05 V from that of the stack with no layer, for an unknown cause. So the zero of these shifts is unsure by about that much, and those from the blank were mostly more negative than the measured ones. This layer's mean shift is negative from the blank and positive from the stack with no layer, so the calculation doesn't show which way it moves a threshold.", "r2SCAN": {"vacuum_step_hafnia_less_silica_eV": -1.572, "slab_gap_eV": 2.629, "highest_filled_state_shares": {"Si": 0.0, "O": 0.95, "Hf": 0.05, "Mo": 0.0, "P": 0.0}, "lowest_empty_state_shares": {"Si": 0.01, "O": 0.38, "Hf": 0.02, "Mo": 0.59, "P": 0.0}, "threshold_shift_V": -0.212, "largest_force_left_eV_per_angstrom": 0.111, "dopants": {"Mo": {"effective_coordination_number": 3.86, "oxygen_bond_angstrom": 1.779, "share_of_its_oxygens_on_Si": 0.14, "share_of_its_oxygens_on_Hf": 0.36}, "P": {"effective_coordination_number": 3.85, "oxygen_bond_angstrom": 1.537, "share_of_its_oxygens_on_Si": 0.38, "share_of_its_oxygens_on_Hf": 0.5}}, "Si_O_Si_bridges": 45, "oxygens_on_one_Si": 6, "O_O_bonds": 0}, "structure_from_the_learned_potentials": {"cell_angstrom": [10.5, 10.5, 31.0], "elements": "Si Si Si O O Si O Si O O O O O Si O Si O Si O O O Si O O Si O O O O O Si Si Si O Si Si O Si O O O O Si O Si O O O O O Si Si O O O Si Si O O O Si O O Si O O O O O O O O O O Hf O Hf Hf Hf O O Hf O O O O O O Hf Hf O Hf Hf O O Hf Hf O O Hf Hf Hf O O O Hf O Hf O Hf Hf O O O O O Hf O O Hf O O O O O O O O O O Hf O O O O O Hf O O Hf O O O Hf O Mo O O Mo Mo O O O O P O O Mo Mo O O O Mo O O O O O O O O O O O P", "tags": "0111111110000101010111011111001000110011111001111100000000010000100101112111222211211221122121221212212121112212111211221111212112112221212222211111111111111111111111111111111", "positions_angstrom": [[6.223, 4.49, 6.592], [6.36, 4.284, 9.7], [8.659, 2.534, 10.556], [3.709, 2.882, 12.386], [9.594, 9.145, 13.212], [2.481, 5.695, 9.549], [1.145, 5.086, 8.848], [10.052, 7.692, 12.655], [1.051, 0.271, 18.37], [4.187, 0.811, 5.941], [7.568, 8.087, 6.043], [6.368, 3.982, 8.119], [7.666, 4.291, 5.844], [4.84, 7.154, 12.199], [9.73, 7.758, 7.524], [4.448, 1.484, 12.005], [4.166, 2.169, 8.135], [7.275, 0.738, 12.211], [9.373, 4.705, 7.778], [8.593, 1.68, 11.934], [6.391, 3.122, 19.894], [2.903, 9.481, 12.677], [4.89, 8.663, 6.396], [0.648, 7.054, 13.655], [8.401, 9.373, 14.256], [6.43, 5.863, 9.95], [4.908, 7.779, 10.698], [7.055, 10.329, 10.875], [3.679, 10.112, 8.234], [10.27, 10.38, 7.251], [7.49, 0.14, 9.334], [9.988, 9.17, 8.265], [6.169, 7.696, 6.852], [6.127, 0.39, 8.416], [5.367, 6.939, 9.4], [3.992, 4.23, 11.535], [9.416, 6.224, 5.494], [9.2, 7.764, 5.989], [10.028, 3.333, 10.226], [2.664, 4.632, 10.746], [3.812, 0.282, 12.869], [10.483, 7.977, 11.124], [1.333, 8.452, 10.351], [8.571, 9.499, 8.942], [10.389, 3.931, 8.79], [4.0, 6.092, 8.86], [8.335, 1.535, 9.318], [7.566, 3.691, 10.551], [2.194, 7.135, 10.186], [7.346, 10.343, 13.538], [9.216, 4.729, 6.148], [3.746, 9.859, 6.614], [6.428, 7.874, 8.475], [5.076, 3.48, 5.986], [2.205, 9.547, 6.074], [0.645, 10.102, 5.918], [0.906, 2.618, 6.249], [0.977, 9.071, 8.885], [0.717, 1.18, 5.446], [5.039, 3.725, 10.413], [3.995, 2.358, 6.515], [5.842, 6.102, 6.553], [2.51, 2.918, 6.123], [4.596, 0.791, 8.897], [4.342, 0.983, 10.46], [0.59, 2.769, 7.869], [10.373, 3.712, 5.572], [2.17, 9.514, 11.237], [10.183, 8.895, 5.223], [3.896, 9.87, 17.831], [5.996, 1.69, 12.39], [4.492, 5.574, 12.31], [9.742, 4.633, 23.955], [0.59, 5.512, 18.197], [7.904, 4.708, 20.413], [8.972, 10.108, 15.575], [0.993, 0.498, 24.248], [6.242, 8.407, 25.345], [2.738, 3.16, 25.347], [6.242, 9.88, 23.956], [6.193, 6.037, 20.089], [9.764, 2.272, 21.67], [6.242, 1.908, 23.762], [0.924, 0.751, 22.103], [9.684, 5.554, 15.82], [4.49, 1.864, 25.72], [0.992, 1.868, 25.72], [4.523, 0.958, 22.209], [6.322, 1.854, 21.662], [9.742, 3.162, 25.347], [2.743, 9.883, 23.961], [9.759, 7.402, 21.561], [6.239, 3.159, 25.347], [1.172, 3.243, 21.612], [0.992, 7.116, 25.721], [9.745, 8.411, 25.349], [4.476, 9.859, 19.869], [2.742, 1.911, 23.762], [4.606, 1.66, 18.841], [4.492, 0.497, 24.247], [4.49, 5.745, 24.24], [8.151, 10.042, 20.32], [6.245, 7.157, 23.758], [4.474, 6.101, 22.176], [7.988, 1.864, 25.718], [0.838, 10.087, 20.339], [6.311, 7.394, 12.843], [2.736, 1.897, 21.674], [7.993, 7.114, 25.714], [0.991, 5.75, 24.244], [6.156, 7.288, 21.724], [0.988, 4.311, 25.774], [8.031, 0.729, 22.097], [4.188, 3.122, 20.83], [9.585, 6.066, 20.096], [4.49, 4.305, 25.768], [0.881, 4.75, 20.171], [0.935, 5.98, 21.973], [9.748, 1.913, 23.763], [2.743, 8.409, 25.347], [1.115, 3.555, 16.214], [4.726, 8.662, 21.57], [7.988, 5.964, 22.096], [6.165, 9.33, 16.145], [7.99, 4.306, 25.769], [7.849, 8.464, 21.562], [9.744, 9.883, 23.96], [2.753, 0.323, 20.39], [2.645, 1.555, 16.66], [6.241, 4.63, 23.955], [2.791, 7.164, 21.535], [1.706, 2.997, 18.963], [4.493, 7.112, 25.714], [2.741, 7.16, 23.76], [9.752, 7.162, 23.761], [7.189, 1.809, 16.325], [7.991, 5.745, 24.242], [8.093, 4.898, 18.27], [2.739, 4.633, 23.958], [7.992, 0.495, 24.247], [4.494, 9.554, 25.772], [7.99, 9.555, 25.773], [0.994, 9.559, 25.777], [4.446, 6.229, 19.046], [9.717, 0.864, 20.236], [9.411, 5.922, 17.657], [2.211, 6.055, 15.325], [3.338, 7.95, 19.701], [0.795, 4.878, 15.129], [1.319, 1.884, 17.62], [9.871, 1.922, 17.088], [1.165, 8.48, 21.587], [4.657, 6.774, 17.176], [6.256, 0.268, 20.366], [4.876, 3.013, 19.4], [7.888, 3.242, 21.886], [5.748, 8.461, 18.823], [8.452, 0.844, 16.837], [4.959, 8.639, 17.123], [8.949, 7.54, 17.718], [7.186, 5.432, 14.246], [4.552, 4.225, 18.548], [1.895, 7.967, 15.056], [7.981, 10.476, 18.298], [9.63, 3.593, 20.138], [9.776, 8.808, 20.024], [2.742, 5.61, 20.117], [3.483, 8.414, 15.687], [1.795, 9.431, 13.858], [0.81, 8.36, 16.264], [3.728, 8.08, 12.922], [0.643, 4.199, 13.603], [7.854, 7.881, 14.653], [8.708, 6.727, 12.625], [7.489, 6.714, 13.641]]}, "structure_after_r2SCAN": {"cell_angstrom": [10.5, 10.5, 31.0], "elements": "Si Si Si O O Si O Si O O O O O Si O Si O Si O O O Si O O Si O O O O O Si Si Si O Si Si O Si O O O O Si O Si O O O O O Si Si O O O Si Si O O O Si O O Si O O O O O O O O O O Hf O Hf Hf Hf O O Hf O O O O O O Hf Hf O Hf Hf O O Hf Hf O O Hf Hf Hf O O O Hf O Hf O Hf Hf O O O O O Hf O O Hf O O O O O O O O O O Hf O O O O O Hf O O Hf O O O Hf O Mo O O Mo Mo O O O O P O O Mo Mo O O O Mo O O O O O O O O O O O P", "tags": "0111111110000101010111011111001000110011111001111100000000010000100101112111222211211221122121221212212121112212111211221111212112112221212222211111111111111111111111111111111", "positions_angstrom": [[6.223, 4.49, 6.592], [6.353, 4.297, 9.696], [8.656, 2.547, 10.551], [3.706, 2.883, 12.373], [9.61, 9.279, 13.468], [2.452, 5.72, 9.573], [1.145, 5.08, 8.849], [10.085, 7.865, 12.82], [0.946, 0.555, 18.83], [4.187, 0.811, 5.941], [7.568, 8.087, 6.043], [6.368, 3.982, 8.119], [7.666, 4.291, 5.844], [4.851, 7.154, 12.221], [9.73, 7.758, 7.524], [4.47, 1.497, 11.999], [4.166, 2.169, 8.135], [7.285, 0.777, 12.214], [9.373, 4.705, 7.778], [8.608, 1.704, 11.935], [6.206, 3.419, 20.354], [2.962, 9.488, 12.704], [4.89, 8.663, 6.396], [0.666, 7.191, 13.806], [8.326, 9.492, 14.404], [6.412, 5.875, 9.946], [4.898, 7.788, 10.721], [7.076, 10.341, 10.891], [3.679, 10.112, 8.234], [10.27, 10.38, 7.251], [7.491, 0.144, 9.338], [9.988, 9.17, 8.265], [6.169, 7.696, 6.852], [6.127, 0.39, 8.416], [5.352, 6.96, 9.411], [3.99, 4.239, 11.534], [9.416, 6.224, 5.494], [9.2, 7.764, 5.989], [10.03, 3.337, 10.226], [2.654, 4.66, 10.771], [3.901, 0.274, 12.879], [10.506, 8.187, 11.287], [1.331, 8.508, 10.392], [8.571, 9.499, 8.942], [10.389, 3.931, 8.79], [3.963, 6.146, 8.884], [8.33, 1.542, 9.32], [7.561, 3.701, 10.543], [2.094, 7.127, 10.241], [7.323, 10.427, 13.573], [9.216, 4.729, 6.148], [3.746, 9.859, 6.614], [6.428, 7.874, 8.475], [5.076, 3.48, 5.986], [2.205, 9.547, 6.074], [0.645, 10.102, 5.918], [0.906, 2.618, 6.249], [0.977, 9.071, 8.885], [0.717, 1.18, 5.446], [5.023, 3.743, 10.396], [3.995, 2.358, 6.515], [5.842, 6.102, 6.553], [2.51, 2.918, 6.123], [4.596, 0.791, 8.897], [4.355, 0.99, 10.459], [0.59, 2.769, 7.869], [10.373, 3.712, 5.572], [2.258, 9.526, 11.246], [10.183, 8.895, 5.223], [3.747, 10.109, 18.142], [6.018, 1.752, 12.355], [4.51, 5.572, 12.32], [9.606, 4.971, 24.41], [0.455, 5.812, 18.618], [7.751, 5.026, 20.85], [8.747, 10.215, 15.787], [0.857, 0.836, 24.703], [6.106, 8.744, 25.8], [2.602, 3.498, 25.802], [6.106, 10.218, 24.41], [6.035, 6.358, 20.528], [9.612, 2.572, 22.106], [6.106, 2.246, 24.217], [0.781, 1.054, 22.552], [9.534, 5.899, 16.225], [4.354, 2.201, 26.175], [0.856, 2.206, 26.175], [4.4, 1.307, 22.676], [6.196, 2.14, 22.104], [9.606, 3.5, 25.802], [2.607, 10.221, 24.416], [9.623, 7.7, 21.996], [6.103, 3.496, 25.802], [1.033, 3.518, 22.002], [0.856, 7.454, 26.176], [9.609, 8.749, 25.804], [4.359, 10.152, 20.178], [2.606, 2.248, 24.217], [4.467, 1.915, 19.261], [4.356, 0.834, 24.702], [4.354, 6.082, 24.695], [8.015, 10.338, 20.714], [6.109, 7.494, 24.213], [4.334, 6.429, 22.629], [7.852, 2.201, 26.173], [0.709, 10.392, 20.788], [6.322, 7.413, 12.845], [2.601, 2.165, 22.128], [7.857, 7.451, 26.169], [0.855, 6.087, 24.699], [6.016, 7.614, 22.174], [0.852, 4.648, 26.228], [7.898, 1.035, 22.538], [3.947, 3.405, 21.198], [9.446, 6.377, 20.524], [4.354, 4.642, 26.223], [0.736, 5.037, 20.593], [0.795, 6.279, 22.414], [9.612, 2.25, 24.218], [2.607, 8.746, 25.802], [0.87, 3.812, 16.605], [4.626, 8.993, 21.936], [7.851, 6.28, 22.536], [6.073, 9.545, 16.489], [7.854, 4.644, 26.224], [7.71, 8.774, 21.974], [9.608, 10.221, 24.415], [2.646, 0.578, 20.857], [2.464, 1.859, 17.052], [6.105, 4.968, 24.41], [2.652, 7.456, 21.957], [1.458, 3.304, 19.303], [4.357, 7.449, 26.169], [2.605, 7.498, 24.215], [9.617, 7.5, 24.216], [7.034, 1.933, 16.667], [7.855, 6.083, 24.698], [7.946, 5.259, 18.704], [2.603, 4.97, 24.413], [7.856, 0.832, 24.702], [4.358, 9.891, 26.227], [7.855, 9.893, 26.228], [0.858, 9.896, 26.232], [4.302, 6.485, 19.461], [9.57, 1.168, 20.665], [9.29, 6.247, 18.079], [2.058, 6.23, 15.618], [3.239, 8.21, 20.106], [0.578, 5.117, 15.497], [1.117, 2.142, 17.994], [9.728, 1.973, 17.325], [1.049, 8.772, 22.016], [4.531, 7.03, 17.596], [6.124, 0.568, 20.783], [4.705, 3.279, 19.817], [7.737, 3.553, 22.322], [5.659, 8.798, 19.16], [8.282, 0.918, 17.107], [4.842, 8.882, 17.462], [8.899, 7.883, 18.132], [7.241, 5.52, 14.305], [4.404, 4.485, 18.949], [1.89, 8.132, 15.212], [7.896, 10.664, 18.659], [9.468, 3.904, 20.583], [9.653, 9.11, 20.484], [2.594, 5.897, 20.548], [3.462, 8.567, 15.911], [1.874, 9.504, 13.904], [0.765, 8.641, 16.336], [3.749, 8.072, 12.978], [0.332, 4.39, 14.01], [7.725, 8.008, 14.74], [8.739, 6.907, 12.747], [7.49, 6.819, 13.712]]}, "run_times": ["melt and quench of 2 cells with the learned potential PET-MAD, 64 runs (175 atoms): 2,249 to 5,786 s each on 4 vCPUs (AMD EPYC, Intel Xeon).", "r²SCAN relaxation, 127 runs (175 atoms): 171 to 1,363 s each on 16 vCPUs (AMD EPYC, Intel Xeon).", "HSE06 single point, 3 runs (175 atoms): 626 to 751 s each on 16 vCPUs (AMD EPYC).", "r²SCAN relaxation (175 atoms): 1,046 s on 16 vCPUs (Intel Xeon)."]}